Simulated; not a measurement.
{"material": "Ba(110) on C-ended Ti₃AlC(001) (antiperovskite structure)", "family": "metal films on conducting carbides and nitrides", "design": {"metal": "Ba(110)", "substrate": "Ti3AlC(001):C"}, "interface": "Ba(110) on C-ended Ti₃AlC(001) (antiperovskite structure)", "metal_structure": "bcc", "model": "A clean film on a clean face, at 0 K. It is strained to a common cell with at least six of its atoms to a layer, and never to a smaller one or a multiple of that, even where the two lattices match, so it usually meets the face at many different sites. The work of adhesion is the work to part them, or twice the metal's surface energy if that is less. The contact angle follows from it by the Young–Dupré equation.", "method": "r²SCAN+rVV10 with PAW at 450 eV, in the DFT code. The learned potential PET-MAD searched for the face's reconstruction and the film's placing, and DFT relaxed the lowest that it found, with the ceramic's lower half held and the film's outer layers rigid. There is no dipole correction. Each material's crystal and surface energy, and an insulator's band edges, were calculated once beforehand, and aren't among this design's timed runs.", "check_against_measurements": {"summary": "The work of adhesion was compared with published wetting, mostly read at second hand (Samsonov 1980, Xiao 1996, Nicholas 1998, Frage 2002, and others). Nearly all is of liquid drops, whose works were divided by 0.78, the median ratio of the liquids' measured tensions to the calculated surface energies. Only six pairs on these crystals were scored, too few for a verdict. Changes between Ag, Cu, Co and Ni on TiN were 0.89 J/m² off, against 1.68 for predicting none. The one change of substrate was 2.7 J/m² off, against a single doubtful angle for Co on ZrN, so the least change is supported only for a change of metal. On TiN and TiC, Ag, Cu, Co and Sn came out 0.5 to 1.2 J/m² too high. Pairs that reacted in the laboratory or were disputed were left out, though some are allowed here, such as Co on TiC. The angle was not scored, and the height is unchecked. Those six are all on the rock salt structure. Two that were found later, Cu on Mo₂C and Ag on Ti₂SnC, were missed by 0.1 and 0.2 J/m². The second was calculated to wet fully, so its value is just twice silver's surface energy. The other structures are unchecked, as are films of Sb, Bi and compounds.", "properties": {"work of adhesion": {"bar": "missed, with an error in a change of 1.30 J/m² where at most 0.45 was allowed, on 4 independent changes where 8 were needed", "least_change_taken_as_resolved": "1.5 J/m²"}}}, "warnings": ["This face's ending names its highest atoms, or an ionic crystal's highest cation, which needn't make up its whole outer plane."], "caution": "Some of these results are doubtful; see the notes after them.", "work_of_adhesion_J_per_m2": 0.8, "work_to_part_J_per_m2": 1.67, "work_to_part_before_sides_relax_J_per_m2": 1.81, "work_to_part_by_PET_MAD_J_per_m2": 1.22, "given_back_as_sides_relax_J_per_m2": {"film": 0.09, "ceramic": 0.04}, "contact_angle_degrees": 0, "metal_surface_energy_J_per_m2": 0.4, "ceramic_surface_energy_mean_of_both_faces_J_per_m2": 2.25, "first_layer_above_highest_ceramic_atom_angstrom": 2.63, "first_layer_to_nearest_ceramic_atom": {"Ba–Ti": {"least_angstrom": 3.06, "mean_angstrom": 3.42, "film_atoms": 8, "film_atoms_near_the_least": 2, "near_means_within_angstrom": 0.35}, "Ba–Al": {"least_angstrom": 5.2, "mean_angstrom": 5.49, "film_atoms": 8, "film_atoms_near_the_least": 4, "near_means_within_angstrom": 0.35}, "Ba–C": {"least_angstrom": 2.76, "mean_angstrom": 2.89, "film_atoms": 8, "film_atoms_near_the_least": 6, "near_means_within_angstrom": 0.35}}, "in_the_top_angstrom_of_a_cell_of_the_bare_face": "1 C and 2 Ti", "area_angstrom2": 138.5, "film_principal_strains": [0.0244, -0.0476], "angle_as_laid_between_film_shortest_in_plane_bond_and_face_shortest_repeat_degrees": 14.0, "k_mesh": [3, 2, 1], "crystals": ["Ti₃AlC is indexed in Pm-3m, with a = 4.160 Å, as DFT relaxed it. It started from the Materials Project's entry mp-3271, which PET-MAD relaxed first."], "structure_relaxed_by_PET_MAD": {"cell_angstrom": [[-8.321, 0.0, 0.0], [-4.16, -16.642, 0.0], [0.0, 0.0, 30.879]], "elements": ["Ti", "Ti", "Ti", "Ti", "Ti", "Ti", "Ti", "Ti", "Al", "Al", "Al", "Al", "Al", "Al", "Al", "Al", "Ti", "Ti", "Ti", "Ti", "Ti", "Ti", "Ti", "Ti", "Ti", "Ti", "Ti", "Ti", "Ti", "Ti", "Ti", "Ti", "C", "C", "C", "C", "C", "C", "C", "C", "Ti", "Ti", "Ti", "Ti", "Ti", "Ti", "Ti", "Ti", "Al", "Al", "Al", "Al", "Al", "Al", "Al", "Al", "Ti", "Ti", "Ti", "Ti", "Ti", "Ti", "Ti", "Ti", "Ti", "Ti", "Ti", "Ti", "Ti", "Ti", "Ti", "Ti", "C", "C", "C", "C", "C", "C", "C", "C", "Ba", "Ba", "Ba", "Ba", "Ba", "Ba", "Ba", "Ba", "Ba", "Ba", "Ba", "Ba", "Ba", "Ba", "Ba", "Ba", "Ba", "Ba", "Ba", "Ba", "Ba", "Ba", "Ba", "Ba", "Ba", "Ba", "Ba", "Ba", "Ba", "Ba", "Ba", "Ba"], "positions_angstrom": [[-6.241, -10.401, 5.5], [-6.241, -6.241, 5.5], [-6.241, -2.08, 5.5], [-10.401, -10.401, 5.5], [-2.081, -6.241, 5.5], [-2.081, -2.08, 5.5], [-6.241, -14.561, 5.5], [-10.401, -14.561, 5.5], [-8.321, -12.481, 5.611], [-8.321, -8.321, 5.611], [-8.321, -4.16, 5.611], [-4.16, -12.481, 5.611], [-4.16, -8.321, 5.611], [-4.16, -4.16, 5.611], [-4.16, 0.0, 5.611], [-0.0, 0.0, 5.611], [-6.241, -12.481, 7.549], [-6.241, -8.321, 7.549], [-6.241, -4.16, 7.549], [-10.401, -12.481, 7.549], [-2.08, -8.321, 7.549], [-2.08, -4.16, 7.549], [-2.08, 0.0, 7.549], [-6.241, 0.0, 7.549], [-8.321, -10.401, 7.549], [-8.321, -6.241, 7.549], [-8.321, -2.08, 7.549], [-4.16, -10.401, 7.549], [-4.16, -6.241, 7.549], [-4.16, -2.08, 7.549], [-8.321, -14.561, 7.549], [-4.16, -14.561, 7.549], [-6.241, -10.401, 7.549], [-6.241, -6.241, 7.549], [-6.241, -2.08, 7.549], [-10.401, -10.401, 7.549], [-2.08, -6.241, 7.549], [-2.08, -2.08, 7.549], [-6.241, -14.561, 7.549], [-10.401, -14.561, 7.549], [-6.276, -10.394, 9.629], [-6.241, -6.238, 9.636], [-6.205, -2.085, 9.629], [-10.399, -10.394, 9.624], [-2.079, -6.238, 9.624], [-2.081, -2.084, 9.624], [-6.264, -14.569, 9.629], [-10.376, -14.548, 9.63], [-8.331, -12.476, 9.671], [-8.315, -8.326, 9.65], [-8.3, -4.142, 9.63], [-4.167, -12.484, 9.635], [-4.182, -8.333, 9.629], [-4.167, -4.148, 9.648], [-4.149, 0.003, 9.668], [0.007, 0.012, 9.634], [-6.246, -12.497, 11.534], [-6.232, -8.317, 11.636], [-6.245, -4.159, 11.638], [-10.421, -12.45, 11.562], [-2.101, -8.29, 11.541], [-2.057, -4.186, 11.54], [-2.055, -0.026, 11.559], [-6.231, 0.02, 11.531], [-8.363, -10.37, 11.598], [-8.324, -6.218, 11.432], [-8.278, -2.062, 11.499], [-4.201, -10.415, 11.504], [-4.158, -6.259, 11.427], [-4.115, -2.108, 11.59], [-8.32, -14.561, 11.633], [-4.16, -14.558, 11.529], [-6.272, -10.41, 11.896], [-6.238, -6.235, 11.996], [-6.208, -2.06, 11.895], [-10.451, -10.37, 11.879], [-2.077, -6.235, 12.026], [-2.029, -2.1, 11.882], [-6.233, -14.574, 11.892], [-10.409, -14.538, 11.893], [-16.705, -22.382, 14.471], [-13.846, -19.237, 14.588], [-18.115, -18.184, 14.628], [-19.325, -27.576, 14.629], [-15.269, -26.516, 14.588], [-20.732, -23.367, 14.474], [-18.705, -31.705, 14.652], [-22.907, -30.691, 14.653], [-19.292, -20.811, 18.235], [-15.679, -18.738, 18.369], [-12.032, -16.645, 18.31], [-21.771, -27.002, 18.363], [-18.157, -24.94, 18.244], [-14.564, -22.867, 18.325], [-20.808, -31.187, 18.398], [-17.109, -29.09, 18.31], [-16.897, -21.811, 21.837], [-13.257, -19.731, 21.837], [-17.938, -17.651, 21.837], [-19.498, -28.052, 21.837], [-15.857, -25.972, 21.837], [-20.538, -23.891, 21.837], [-18.458, -32.212, 21.837], [-23.138, -30.132, 21.837], [-19.238, -20.771, 25.379], [-15.597, -18.691, 25.379], [-11.957, -16.611, 25.379], [-21.838, -27.012, 25.379], [-18.198, -24.931, 25.379], [-14.557, -22.851, 25.379], [-20.798, -31.172, 25.379], [-17.157, -29.092, 25.379]]}, "structure_relaxed_by_DFT": {"cell_angstrom": [[-8.321, 0.0, 0.0], [-4.16, -16.642, 0.0], [0.0, 0.0, 30.879]], "elements": ["Ti", "Ti", "Ti", "Ti", "Ti", "Ti", "Ti", "Ti", "Al", "Al", "Al", "Al", "Al", "Al", "Al", "Al", "Ti", "Ti", "Ti", "Ti", "Ti", "Ti", "Ti", "Ti", "Ti", "Ti", "Ti", "Ti", "Ti", "Ti", "Ti", "Ti", "C", "C", "C", "C", "C", "C", "C", "C", "Ti", "Ti", "Ti", "Ti", "Ti", "Ti", "Ti", "Ti", "Al", "Al", "Al", "Al", "Al", "Al", "Al", "Al", "Ti", "Ti", "Ti", "Ti", "Ti", "Ti", "Ti", "Ti", "Ti", "Ti", "Ti", "Ti", "Ti", "Ti", "Ti", "Ti", "C", "C", "C", "C", "C", "C", "C", "C", "Ba", "Ba", "Ba", "Ba", "Ba", "Ba", "Ba", "Ba", "Ba", "Ba", "Ba", "Ba", "Ba", "Ba", "Ba", "Ba", "Ba", "Ba", "Ba", "Ba", "Ba", "Ba", "Ba", "Ba", "Ba", "Ba", "Ba", "Ba", "Ba", "Ba", "Ba", "Ba"], "positions_angstrom": [[-6.241, -10.401, 5.5], [-6.241, -6.241, 5.5], [-6.241, -2.08, 5.5], [-10.401, -10.401, 5.5], [-2.081, -6.241, 5.5], [-2.081, -2.08, 5.5], [-6.241, -14.561, 5.5], [-10.401, -14.561, 5.5], [-8.321, -12.481, 5.611], [-8.321, -8.321, 5.611], [-8.321, -4.16, 5.611], [-4.16, -12.481, 5.611], [-4.16, -8.321, 5.611], [-4.16, -4.16, 5.611], [-4.16, 0.0, 5.611], [-0.0, 0.0, 5.611], [-6.241, -12.481, 7.549], [-6.241, -8.321, 7.549], [-6.241, -4.16, 7.549], [-10.401, -12.481, 7.549], [-2.08, -8.321, 7.549], [-2.08, -4.16, 7.549], [-2.08, 0.0, 7.549], [-6.241, 0.0, 7.549], [-8.321, -10.401, 7.549], [-8.321, -6.241, 7.549], [-8.321, -2.08, 7.549], [-4.16, -10.401, 7.549], [-4.16, -6.241, 7.549], [-4.16, -2.08, 7.549], [-8.321, -14.561, 7.549], [-4.16, -14.561, 7.549], [-6.241, -10.401, 7.549], [-6.241, -6.241, 7.549], [-6.241, -2.08, 7.549], [-10.401, -10.401, 7.549], [-2.08, -6.241, 7.549], [-2.08, -2.08, 7.549], [-6.241, -14.561, 7.549], [-10.401, -14.561, 7.549], [-6.252, -10.399, 9.624], [-6.24, -6.24, 9.629], [-6.23, -2.082, 9.624], [-10.396, -10.399, 9.62], [-2.079, -6.241, 9.623], [-2.084, -2.082, 9.62], [-6.245, -14.56, 9.62], [-10.396, -14.563, 9.62], [-8.321, -12.478, 9.602], [-8.315, -8.332, 9.603], [-8.309, -4.146, 9.596], [-4.17, -12.483, 9.594], [-4.172, -8.335, 9.595], [-4.165, -4.149, 9.602], [-4.16, -0.003, 9.602], [0.008, 0.002, 9.594], [-6.241, -12.496, 11.502], [-6.242, -8.324, 11.55], [-6.238, -4.156, 11.55], [-10.412, -12.47, 11.468], [-2.086, -8.31, 11.488], [-2.075, -4.17, 11.488], [-2.07, -0.01, 11.472], [-6.241, 0.015, 11.501], [-8.342, -10.401, 11.525], [-8.321, -6.23, 11.412], [-8.303, -2.075, 11.487], [-4.179, -10.406, 11.486], [-4.159, -6.25, 11.41], [-4.139, -2.08, 11.523], [-8.321, -14.561, 11.487], [-4.161, -14.562, 11.49], [-6.259, -10.418, 11.869], [-6.24, -6.24, 11.929], [-6.222, -2.063, 11.869], [-10.427, -10.392, 11.862], [-2.08, -6.24, 11.928], [-2.055, -2.09, 11.863], [-6.24, -14.58, 11.868], [-10.402, -14.543, 11.867], [-16.72, -22.639, 14.464], [-14.13, -19.157, 14.582], [-18.382, -18.423, 14.612], [-19.05, -27.324, 14.617], [-14.987, -26.595, 14.578], [-20.71, -23.114, 14.468], [-18.716, -31.667, 14.597], [-22.89, -30.724, 14.594], [-19.282, -20.81, 18.269], [-15.68, -18.707, 18.383], [-12.018, -16.633, 18.331], [-21.763, -27.014, 18.384], [-18.158, -24.924, 18.277], [-14.561, -22.862, 18.313], [-20.801, -31.18, 18.396], [-17.098, -29.1, 18.334], [-16.901, -21.821, 21.888], [-13.26, -19.741, 21.888], [-17.941, -17.66, 21.888], [-19.501, -28.061, 21.888], [-15.86, -25.981, 21.888], [-20.541, -23.901, 21.888], [-18.461, -32.222, 21.888], [-23.141, -30.142, 21.888], [-19.241, -20.781, 25.43], [-15.6, -18.7, 25.43], [-11.96, -16.62, 25.43], [-21.841, -27.021, 25.43], [-18.201, -24.941, 25.43], [-14.56, -22.861, 25.43], [-20.801, -31.182, 25.43], [-17.161, -29.101, 25.43]]}, "work_of_adhesion_is_capped": "The calculated work to part is larger than the metal's own work of cohesion, so the work of adhesion is the latter. The work to part is the interface's, and a margin of under about 0.1 J/m² doesn't settle which would break first.", "notes_on_the_results": {"warnings": ["The first layer's atoms have moved sideways against one another by 0.9 Å in rms, so that layer has turned or rearranged under the rest of the film, and the results are for that structure. In PET-MAD this placing takes 1.22 J/m² to part, against a median of 1.22 for all 16."]}, "run_times": ["search of a film's placings with PET-MAD (112 atoms): 95 s on 16 vCPUs (AMD EPYC).", "r²SCAN+rVV10 relaxation of a slab, 5 runs (32 to 112 atoms): 35 to 1,018 s each on 16 vCPUs (AMD EPYC, Intel Xeon)."]}